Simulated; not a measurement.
{"formula": "La2ZnGa4Al3", "space_group": "P-4m2", "property": "orbital make-up of the electronic states", "method": {"name": "r²SCAN, with Löwdin's projections of the states", "program": "our DFT code", "known_error": "In our tests on 61 crystals, our DFT code and VASP agreed within 0.05 eV on a centre and 1 point on a share nine times in ten, but another choice of orbitals often changes a share by 10 to 60% of itself, and typically moves a centre by 0.1 eV, or by 0.3 for an early metal's d and 0.7 for a metal's p."}, "notes": ["Our DFT code projects the states on free atoms' orbitals, made orthogonal by Löwdin's method, and our own script averages over energy, so counts and shares are approximate.", "A shell's centre is the mean energy of the middle 80% of its filled states, over all its element's atoms, and its marks are the means around their 10% and 90% points. Its count includes its share of the bonds, so a formally empty shell has one too.", "In our tests against measurement (in arXiv:1505.05245 and arXiv:2007.11150), r²SCAN put the d states of Zn and Cd 1.6 to 3.2 eV too high.", "Energies are from the Fermi level, and states are counted down to −12 eV, or −17 for La 5d, Zn 3d, Ga 4s, Ga 4p and Al 3p. A shell may have gaps between its marks, so its centre is a mean and needn't be a level. Weight in a distant band can pull a mark far out, and the centre too.", "Densities of states are of both spins, and are converged to about 5%, except beside narrow peaks and in dips. Those at the Fermi level are averaged over about 0.1 eV, so beside a steep edge they take in its tail.", "The rest of the states lies in shells that aren't named, such as most elements' outer s, or in no orbital, as between the atoms. Most metals' empty p shells aren't projected on, so their neighbours' counts and shares take in part of that weight.", "The d shell of La is wide enough to take in part of the neighbours' states, so its weight in the filled states and at the Fermi level can be too high.", "The f shell of La is empty in the free atom, so its count is mixed in from other states, and its weight in the filled states and at the Fermi level depends much on the projection."], "structure": {"cell": {"a": 4.407, "c": 10.476}, "sites": [["La", "2g", 0, 0.5, 0.2523], ["Zn", "1a", 0, 0, 0], ["Ga", "1c", 0.5, 0.5, 0.5], ["Ga", "1d", 0, 0, 0.5], ["Ga", "2g", 0, 0.5, 0.8678], ["Al", "1b", 0.5, 0.5, 0], ["Al", "2g", 0, 0.5, 0.6296]], "relaxed_in": "r²SCAN", "starting_structure": "a calculated one from the Alexandria database"}, "values": {"filled_shells": {"La 5d": {"electrons_per_atom": 2.2, "centre_eV": -2.79, "lower_mark_eV": -7.3, "upper_mark_eV": -0.7}, "La 4f": {"electrons_per_atom": 0.2, "centre_eV": -1.52, "lower_mark_eV": -4.7, "upper_mark_eV": -0.2}, "Zn 3d": {"electrons_per_atom": 9.9, "centre_eV": -7.84, "lower_mark_eV": -8.2, "upper_mark_eV": -7.5}, "Ga 4s": {"electrons_per_atom": 1.1, "centre_eV": -7.09, "lower_mark_eV": -9.7, "upper_mark_eV": -2.6}, "Ga 4p": {"electrons_per_atom": 2.4, "centre_eV": -3.33, "lower_mark_eV": -7.4, "upper_mark_eV": -1.0}, "Al 3p": {"electrons_per_atom": 2.0, "centre_eV": -3.95, "lower_mark_eV": -8.5, "upper_mark_eV": -1.3}}, "states_at_the_fermi_level_per_eV_per_atom": 0.28, "mean_states_per_eV_per_atom_in_ranges_from_the_fermi_level": {"−1.5 to 0 eV": 0.28, "−0.3 to 0 eV": 0.29, "0 to 0.3 eV": 0.32, "0 to 1.5 eV": 0.67}, "shares_at_the_fermi_level_percent": {"La 5d": 31, "Ga 4p": 26, "Al 3p": 16, "La 4f": 9, "Ga 4s": 7, "the rest": 11}, "states_at_the_fermi_level_per_eV_per_atom_of_its_element": {"La 5d": 0.43, "La 4f": 0.13, "Zn 3d": 0.01, "Ga 4s": 0.047, "Ga 4p": 0.19, "Al 3p": 0.15}}, "ground_state": {"method": "r²SCAN", "program": "our DFT code", "energy_above_hull_meV_per_atom": 34, "magnetic_order": "none"}, "notes_on_the_results": {"notes": ["Within 1.5 eV of the Fermi level the density of states, per eV and atom and averaged over about 0.1 eV, is highest (1.23) at the upper end of that range. Within 1.5 eV of the Fermi level it is lowest (0.17) at −0.45 eV."]}, "run_times": {"this_property": ["Our DFT code, r²SCAN single point with density of states (10 atoms, 256 k-points, 1,575-point k-mesh for the density of states): 29 s on 16 vCPUs (AMD EPYC)."]}}